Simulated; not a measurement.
{"fragment": "CH3NCCH", "formula": "C3H4N", "face": "CoAl(110)", "about": "Part of a network of reactions for the thermal atomic layer deposition of CoAl on itself. The slab was cut from the crystal at rev-vdW-DF2's lattice (a = 2.839 Å), and is 6.2 Å thick, with its lowest 50% of atoms held and Al and Co outermost. It's the face that NiAl and RhAl have lowest in rev-vdW-DF2, and its surface energy is 5% above that of CoAl's own lowest, (210), at the middle of the film's range of chemical potentials. In rev-vdW-DF2's tests of this slab with Cl, CO and an adatom, a finer k-mesh than the energies' moved an energy of adsorption by up to 0.02 eV (0.8%), a wider cell (where the site was the same) by 0.006 eV (0.3%), and more held layers by 0.04 eV (1.9%), where the percentages are of those energies' mean size. The clean slab has no moment in rev-vdW-DF2, but r²SCAN+rVV10 has a magnetic state that is 41 meV an atom lower, which isn't used.", "method": "Plane-wave PAW DFT. rev-vdW-DF2 made the structures and vibrations, from starts that learned potentials proposed, and r²SCAN+rVV10, optB88-vdW and RPBE are single points on those structures. optB88-vdW is close kin to rev-vdW-DF2, so their agreement shows little, and RPBE has no dispersion, so it binds large fragments too weakly. A star marks what is adsorbed. Each fragment is alone in its cell on a clean face, where a film that grows is crowded and rough. Energies are electronic, with no zero-point energy unless they say so. The slab is Al32Co32, with its lowest 32 atoms held, in a cell of 0.91 nm² by 22.5 Å, with a dipole correction. Its k-mesh is 2×2 shifted for structures and 3×3 shifted for energies, which are extrapolated from a Gaussian smearing of 0.2 eV. Each energy had a search for lower electronic states. rev-vdW-DF2's also tested for a magnet, and the other methods have spin only where it found one. Free molecules and solids were relaxed in rev-vdW-DF2 too, in cells and meshes of their own, and each method has one cutoff for them and the slab. Atoms count as bonded within 1.22 times the sum of their covalent radii plus 0.1 Å, and hollows of different stacking aren't told apart. Wavenumbers are with the slab held still, so by the reduced mass the stretch of a bond to one of its atoms is too low, by up to about half where that atom is much the lighter.", "search": "The learned potential PET-MAD relaxed 112 starts, which were made by docking it at random sites. It then tried 64 changes to the lowest. Another learned potential relaxed 144 more starts. DFT relaxed 5 of the proposed structures.", "known_errors": ["Against 9 binding energies of H, O and small molecules on Ru, Rh and Ir, derived from measurements, the mean absolute error was 0.33 eV (29% of the mean size) in rev-vdW-DF2, 0.49 (43%) in r²SCAN+rVV10, 0.33 (29%) in optB88-vdW and 0.29 (25%) in RPBE. In rev-vdW-DF2, all of them were too strong. RPBE's error is mostly that of NH₃ and two alkanes, which it binds too weakly or not at all. In rev-vdW-DF2, 7 differences between them of over 0.2 eV (0.61 on average) were 25% off, and 100% had the right sign. So rev-vdW-DF2 missed our pass mark (0.2 eV and 25%, with differences under 50% off and 85% right in sign). Trends between faces are barely tested. No measured case had a halogen, a precursor or a large ligand, or was on Mo or a compound.", "A random 75 early fragments were searched again, about three times as hard and from another seed. In rev-vdW-DF2 that found a state over 0.1 eV lower (3% of a mean formation energy) in 6 of them, by at most 0.8 eV. The larger ones among them had had about 50 to 65 starts on PET-MAD, where later ones have 112."], "formation_energy_eV": {"reaction": "3 CH4(g) + NH3(g) → CH3NCCH* + 5.5 H2(g)", "rev-vdW-DF2": 3.27, "r²SCAN+rVV10": 3.59, "optB88-vdW": 3.3, "RPBE": 4.7, "range": "1.43 eV, 38% of their mean size (0.32 eV without RPBE)", "signs": "agree"}, "in_rev-vdW-DF2": {"bonded": "C to 2 Al and 1 Co; C to 2 Al and 2 Co; N to 1 Al and 1 Co", "bonds_to_the_slab_Å": {"C1–Co(s)": [2.06], "C1–Al(s)": [2.11, 2.31], "C3–Co(s)": [1.9, 1.96], "C3–Al(s)": [2.29, 2.52], "N4–Al(s)": [2.0], "N4–Co(s)": [2.05]}, "own_bonds_Å": {"C1–H2": 1.1, "C1–C3": 1.4, "C3–N4": 1.36, "N4–C5": 1.46, "C5–H6": 1.1, "C5–H7": 1.1, "C5–H8": 1.1}, "bader_charge_e": -1.71, "bader_charges_e": {"C1": -0.82, "H2": 0.06, "C3": -0.06, "N4": -1.29, "C5": 0.33, "H6": 0.02, "H7": 0.02, "H8": 0.02}, "work_function_eV": {"clean": 5.0, "with_it": 4.21}, "d_band_centre_of_the_bonded_atoms_when_clean_eV": -0.72, "largest_move_of_a_slab_atom_Å": 0.23, "wavenumbers_cm-1": "123 140 171 232 290 321 346 397 432 654 733 804 988 1071 1089 1130 1374 1425 1432 1456 2922 2990 3017 3023", "poses_and_their_eV_above_it_on_the_structures_mesh": [["C to 2 Al and 1 Co; C to 2 Al and 2 Co; N to 1 Al and 1 Co", 0.0], ["C to 1 Al and 2 Co; C to 1 Al and 1 Co; N to 1 Al", 0.14], ["C to 1 Al and 2 Co; C to 2 Al and 1 Co; N to 1 Al", 0.16], ["C to 2 Al and 1 Co (×2); N to 1 Co", 0.33]], "structure_Å": "C1 0.00 0.00 1.44; H2 0.25 0.43 2.42; C3 0.19 -1.35 1.13; N4 0.57 -2.59 1.57; C5 0.21 -3.10 2.90; H6 0.41 -4.17 2.93; H7 0.81 -2.59 3.67; H8 -0.86 -2.92 3.10; Al(s) 0.18 1.81 0.01; Al(s) -1.56 -0.34 0.05; Co(s) 1.14 -0.42 -0.22; Al(s) 1.97 -2.86 0.16; Co(s) -0.58 -2.64 -0.12"}, "run_times": ["a search for a fragment's poses with the learned potential PET-MAD (72 atoms): 462 s on 16 vCPUs (Intel Xeon).", "relaxations with a learned potential, and not DFT (72 atoms): 23 s on one shared H100.", "rev-vdW-DF2 relaxation of a slab, 6 runs (64 to 72 atoms): 17 to 332 s each on 16 vCPUs (AMD EPYC, Intel Xeon).", "rev-vdW-DF2 single point on a slab, with a search for lower electronic states, 3 runs (64 to 72 atoms): 11 to 362 s each on 16 vCPUs (AMD EPYC).", "r²SCAN+rVV10 single point on a slab, with a search for lower electronic states, 2 runs (64 to 72 atoms): 62 to 121 s each on 16 vCPUs (AMD EPYC, Intel Xeon).", "optB88-vdW single point on a slab, with a search for lower electronic states, 2 runs (64 to 72 atoms): 23 to 58 s each on 16 vCPUs (AMD EPYC, Intel Xeon).", "RPBE single point on a slab, with a search for lower electronic states, 2 runs (64 to 72 atoms): 15 to 56 s each on 16 vCPUs (AMD EPYC, Intel Xeon).", "rev-vdW-DF2 force constants of an adsorbate by finite differences in the DFT code, 2 runs (72 atoms): 305 to 383 s each on 16 vCPUs (Intel Xeon)."]}